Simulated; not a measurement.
{"formula": "Hg2InBi5", "space_group": "Cm", "property": "relaxed structure and formation energy", "method": {"name": "r²SCAN+rVV10", "program": "our DFT code", "known_error": "On compounds with a large volume per atom in our tests, it missed measured formation enthalpies by 0.06 eV per atom and volumes by 1.7% on average. Its competing phases and elements may have used one too. Put on one zero, their energies agreed within 0.13 meV per atom in nine of ten, but about one magnetic run in fifty ended in another state."}, "notes": ["The hull is built from a list of measured and predicted phases of these elements, in the same method. Most of those were relaxed by a learned potential and then loosely by DFT, which in a few left the potential's cell as it was.", "Without spin–orbit coupling, which lowers free atoms of Tl, Pb, Bi and Po, the cohesive energy is too high.", "The states at the Fermi level are averaged over about 0.1 eV.", "A label such as Hg1 counts that element's sites, in the structure's order.", "Our list of phases has no other structure of this formula, so none was compared."], "structure": {"cell": {"a": 9.589, "b": 8.784, "c": 7.153, "beta": 126.98}, "sites": [["Hg", "2a", 0, 0, 0], ["Hg", "2a", 0.4959, 0, 0.4869], ["In", "2a", 0.0993, 0, 0.4683], ["Bi", "2a", 0.4136, 0, -0.0037], ["Bi", "4b", 0.1934, 0.2801, 0.9496], ["Bi", "4b", 0.3131, 0.3159, 0.4768]], "relaxed_in": "r²SCAN+rVV10", "before_relaxation": {"source": "a calculated one from the Alexandria database", "space_group": "Cm", "cell": {"a": 9.755, "b": 8.959, "c": 7.192, "beta": 128.07}, "sites": [["Hg", "2a", 0, 0, 0], ["Hg", "2a", 0.4499, 0, 0.4728], ["In", "2a", 0.0667, 0, 0.4636], ["Bi", "2a", 0.4071, 0, 0.005], ["Bi", "4b", 0.1838, 0.2905, 0.9513], ["Bi", "4b", 0.2825, 0.3154, 0.4776]]}}, "values": {"formation_energy_eV_per_atom": 0.096, "energy_above_hull_meV_per_atom": 106, "cohesive_energy_eV_per_atom": 2.01, "band_gap_eV": 0.0, "states_at_fermi_level_per_eV_per_atom": 0.37, "unenhanced_sommerfeld_coefficient_mJ_per_K2_per_mol_of_atoms": 0.88, "density_g_per_cm3": 10.77, "volume_Å3_per_atom": 30.08, "magnetic_order": "none", "formation_energy_with_spin_orbit_eV_per_atom": 0.084, "band_gap_with_spin_orbit_eV": 0.0, "states_at_fermi_level_with_spin_orbit_per_eV_per_atom": 0.42, "dimensions_of_bonding": 3, "is_polar": true, "nearest_neighbours_Å": {"Hg–In": 2.88, "Hg–Bi": 3.1, "In–Bi": 3.11, "Bi–Bi": 3.13}, "neighbours": {"Hg1": "1 In at 2.88 Å and 6 Bi (2 at 3.23, 2 at 3.35 and 2 at 3.43 Å)", "Hg2": "7 Bi at 3.10 to 3.48 Å", "In": "1 Hg at 2.88 Å and 5 Bi (1 at 3.11, 2 at 3.22 and 2 at 3.43 Å)", "Bi1": "1 Hg at 3.10 Å, 1 In at 3.11 Å and 6 Bi (2 at 3.13, 2 at 3.48 and 2 at 3.64 Å)", "Bi2": "4 Bi at 3.13 to 3.48 Å and 3 Hg (1 at 3.23, 1 at 3.28 and 1 at 3.35 Å)", "Bi3": "2 In at 3.22 and 3.43 Å, 4 Bi (2 at 3.23, 1 at 3.26 and 1 at 3.64 Å) and 3 Hg (1 at 3.26, 1 at 3.43 and 1 at 3.48 Å)"}, "shortest_distances_of_other_pairs_Å": {"Hg–Hg": 3.85}, "lowest_mixture_of_other_formulas": [{"formula": "Bi", "share_of_atoms": 0.517}, {"formula": "Hg15In", "space_group": "P4/mmm", "share_of_atoms": 0.267, "formation_energy_eV_per_atom": -0.006, "structure_is_by_analogy": true}, {"formula": "InBi", "space_group": "F-43m", "share_of_atoms": 0.217, "formation_energy_eV_per_atom": -0.04, "structure_is_from": "the Materials Project"}], "energy_above_that_mixture_meV_per_atom": 106}, "notes_on_the_results": {"notes": ["DFT reaches this structure both by itself and after a learned potential has taken the relaxation's first steps. No distortion of lower symmetry was looked for, except any that an order of spins or orbitals brings, so the crystal may be unstable against one.", "The values with spin–orbit coupling rest on a further run, with no atom moved. All the others leave it out. In our tests on six compounds, our DFT code and VASP differed by 0.01 eV per atom on average in the coupling's effect on the formation energy. The coupling's change in the states at the Fermi level is only rough, above all near a band's edge, since its tetrahedra aren't corrected for the bands' curvature.", "The formation energy is relative to solid Hg, fcc In and rhombohedral Bi.", "The InBi in the mixture lies 13 meV per atom below a measured form, which is in space group P4/nmm (COD 9008957).", "No moments survive from a start with parallel spins."]}, "run_times": {"relaxation_and_ground_state": ["The learned potential PET-MAD, first guess at the structure, which DFT may not use (8 atoms): 10 s on 4 vCPUs (Intel Xeon).", "Our DFT code, r²SCAN+rVV10 single point, 8 runs (8 atoms): from 12 s (147 k-points, light settings) to 46 s (144 k-points, spin-polarised, light settings) on 4 vCPUs, summing to 3.5 min.", "Our DFT code, r²SCAN+rVV10 relaxation, 6 runs (8 atoms): from 18 s (60 k-points, 5 steps) to 3.6 min (392 k-points, 8 steps) on 4 vCPUs, summing to 11 min.", "Our DFT code, r²SCAN+rVV10 single point with band energies (8 atoms, 180 k-points, bands at 271 k-points): 44 s on 16 vCPUs (Intel Xeon).", "Our DFT code, r²SCAN+rVV10 single point with density of states (8 atoms, 80 k-points, 640-point k-mesh for the density of states): 36 s on 4 vCPUs (Intel Xeon 6975P-C).", "Our DFT code, r²SCAN+rVV10+SOC single point with density of states (8 atoms, 80 k-points, 640-point k-mesh for the density of states): 43 s on 16 vCPUs (AMD EPYC 9R45).", "Together these used 83 vCPU-minutes."]}}